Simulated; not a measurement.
{"formula": "CaGe5Br12", "space_group": "C2/m", "property": "effective masses", "method": {"name": "r²SCAN+rVV10 without spin–orbit coupling or phonons, as the bare bands' conductivity masses, averaged over each edge's carriers at 300 K", "program": "The DFT code and BoltzTraP2 26.3.1", "known_error": "In our tests against HSE06 with spin–orbit coupling, r²SCAN's mean masses were 8% off for the electrons of 12 semiconductors and 13% off for the holes of nine, which were mostly too light."}, "notes": ["The layers lie in the ab plane.", "A carrier's mass is the harmonic mean over directions.", "The distance to the next band is the least at one k-point, among the states within 0.1 eV of the edge.", "Values are capped at 50 mₑ. A heavier mass is only rough, and the interpolation's noise can make it far too light.", "The calculated cell is nearly 3 copies of a smaller one. That folds the bands, so the next band can be the same one, brought from another wavevector.", "The remaining notes are on the crystal's structure and ground state.", "The gap of a halide in r²SCAN+rVV10 is typically 25 to 35% too narrow, by our tests."], "values": {"electron_mass_mₑ": 0.49, "electron_masses_by_direction_mₑ": {"along b": 0.32, "along a": 0.32, "normal to the ab plane": "over 50"}, "electron_mass_within_layers_mₑ": 0.32, "electron_density_of_states_mass_mₑ": 1.0, "effective_density_of_conduction_states_at_300_K_per_cm3": 2.5e+19, "distance_to_the_next_conduction_band_eV": 0.64, "hole_mass_mₑ": 2.2, "hole_masses_by_direction_mₑ": {"at 13° from a": 1.8, "along b": 2.2, "at 13° from the normal to the ab plane": 2.9}, "hole_mass_within_layers_mₑ": 2.0, "hole_density_of_states_mass_mₑ": 5.1, "effective_density_of_valence_states_at_300_K_per_cm3": 2.9e+20, "distance_to_the_next_valence_band_eV": 0.0}, "structure": {"cell": {"a": 6.983, "b": 12.095, "c": 12.841, "beta": 100.44}, "sites": [["Ca", "2a", 0, 0, 0], ["Ge", "2d", 0, 0.5, 0.5], ["Ge", "4g", 0, 0.3333, 0], ["Ge", "4h", 0, 0.1669, 0.5], ["Br", "4i", 0.1248, 0, 0.3734], ["Br", "4i", 0.2982, 0, 0.8725], ["Br", "8j", 0.1246, 0.3332, 0.3742], ["Br", "8j", 0.2128, 0.1704, 0.1274]], "relaxed_in": "r²SCAN+rVV10", "starting_structure": "a calculated one from the Alexandria database"}, "ground_state": {"method": "r²SCAN+rVV10", "program": "dft", "energy_above_hull_meV_per_atom": 14, "magnetic_order": "none"}, "notes_on_the_results": {"notes": ["Electrons: 0.32 mₑ along b, 0.32 along a and 1600 normal to the ab plane, with a harmonic mean of 0.49. Within the layers the harmonic mean is 0.32. Their density-of-states mass, with all bands and valleys, is 1.01 mₑ. At the edge's own wavevector, the next band lies 0.70 eV higher. Among the states within 0.1 eV of the edge, that vertical distance falls to about 0.64 eV."]}, "run_times": {"this_property": ["r²SCAN+rVV10 single point with band energies, 6 runs (18 atoms, 24 k-points): from 14 s (bands at 34 k-points) to 30 s (bands at 320 k-points) on 16 vCPUs, summing to 2.3 min.", "BoltzTraP2, band interpolation and Boltzmann transport (18 atoms, 6 bands, 760 irreducible k-points): 19 s on 4 vCPUs (AMD EPYC).", "Together these used 38 vCPU-minutes."]}}